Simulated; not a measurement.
{"formula": "Mn2(HPO3)F2", "space_group": "Pnma", "property": "lattice thermal conductivity", "of": {"temperature_K": 300}, "method": {"name": "the phonons' Boltzmann equation with three-phonon, four-phonon and isotope scattering but none by spins, and wave-like tunnelling between branches, on forces from r²SCAN+U", "program": "The DFT code, phono3py 4.13 and FourPhonon 1.3, with our own scripts for the force constants", "known_error": "In our test of r²SCAN near 300 K on 44 crystals that are bonded in three dimensions, it lay typically 13% above single crystals' measured values and 50% above polycrystals', and one in ten was off by a factor of 2. None of those was a metal or a magnet, or held hydrogen."}, "notes": ["The conductivity is a mean over directions, for the perfect lattice as it is at 0 K, whether or not that survives to this temperature.", "The force constants were fitted to the forces in 40 randomly displaced supercells, with Born charges found by perturbation theory with PBEsol+U, on the crystal as relaxed in that, with a U of 3.9 eV on Mn.", "The forces are those of the antiferromagnetic state that was calculated, at 0 K. Heat that the spins carry is left out, and so is their scattering of phonons. That scattering would lower the lattice's part, above all where the spins are disordered. In our test at 300 K, MnF₂, MnO and MnTe, and NiO and Fe₂O₃ with a U, came out at 0.7 to 1.4 times their measured conductivities, but Cr₂O₃ at 3.4 times.", "The strongest bonds set the cubic forces' share, which says little of a loosely held atom.", "The carriers' medians are weighted by the heat that each mode carries, and that of the free path needn't be the product of the other two. These medians follow whichever modes still carry the heat, so more scattering can raise them.", "Branches are counted from the lowest at each wavevector.", "The phonons' mesh has 175 wavevectors, and a listed mode's share of the heat is that of all its equivalent wavevectors together. The modes nearest Γ also stand for the longer waves that the mesh misses, so their shares, and those of the lowest frequencies, depend on the mesh.", "Tunnelling between branches is in the conductivity, and is left out of the shares of the heat and of the medians.", "Hydrogen's zero-point motion is large, and its effect on the force constants is left out. In our test, r²SCAN gave LiH 1.5 times its measured conductivity, and NaH 3 times a pressed pellet's.", "An element's sites are numbered in the order in which the structure lists them.", "The heat capacity and the diffusivity too are the vibrations' alone.", "Wavevectors q are in the reciprocal axes of the conventional cell.", "The remaining notes are on the crystal's structure and ground state.", "In our tests on oxides of divalent Mn or Ni, the gap in r²SCAN with a U was mostly too narrow, by up to 1.8 eV.", "r²SCAN+U can choose the wrong magnetic order, or give one to a crystal that really has none."], "values": {"conductivity_W_per_m_K": 3.4, "conductivity_by_axis_W_per_m_K": {"a": 3.5, "b": 3.9, "c": 3.0}, "isotopically_pure_conductivity_W_per_m_K": 3.4, "conductivity_in_100_nm_grains_W_per_m_K": 2.6, "conductivity_by_axis_within_one_100_nm_grain_W_per_m_K": {"a": 2.7, "b": 2.9, "c": 2.3}, "frequency_below_which_heat_is_carried_in_100_nm_grains_cm-1": {"50%": 63, "90%": 193}, "percent_of_heat_by_the_lowest_three_branches_in_100_nm_grains": 61, "lattice_thermal_diffusivity_mm2_per_s": 1.4, "isochoric_heat_capacity_MJ_per_m3_K": 2.44, "heat_carriers": {"median_free_path_nm": 23, "median_speed_km_per_s": 2.7, "median_lifetime_ps": 8.0, "percent_of_heat_capacity_that_carries_half_the_heat": 0.68}, "frequency_below_which_heat_is_carried_cm-1": {"50%": 56, "90%": 163}, "percent_of_heat_by_frequency_cm-1": {"0 to 25": 6, "25 to 50": 37, "50 to 75": 28, "75 to 100": 9, "100 to 125": 5, "125 to 150": 3, "150 to 175": 3, "175 to 200": 2, "200 to 225": 1, "225 to 250": 1, "over 250": 4}, "percent_of_heat_by_branch": {"1": 24, "2": 25, "3": 21, "4": 4, "5": 4, "6": 1, "7 to 108": 20}, "modes_that_carry_the_most_heat": [{"branch": 2, "at": "q = (0, 1/5, 0)", "equivalent_wavevectors": 2, "frequency_cm-1": 21, "speed_km_per_s": 3.2, "lifetime_ps": 84, "percent_of_heat": 4.3}, {"branch": 3, "at": "q = (0, 0, 1/7)", "equivalent_wavevectors": 2, "frequency_cm-1": 40, "speed_km_per_s": 4.3, "lifetime_ps": 25, "percent_of_heat": 3.6}, {"branch": 3, "at": "q = (0, 1/5, 0)", "equivalent_wavevectors": 2, "frequency_cm-1": 42, "speed_km_per_s": 6.2, "lifetime_ps": 16, "percent_of_heat": 3.2}, {"branch": 2, "at": "q = (1/5, 0, 0)", "equivalent_wavevectors": 2, "frequency_cm-1": 28, "speed_km_per_s": 3.1, "lifetime_ps": 44, "percent_of_heat": 3.2}, {"branch": 3, "at": "q = (1/5, 1/5, 0)", "equivalent_wavevectors": 4, "frequency_cm-1": 61, "speed_km_per_s": 5.0, "lifetime_ps": 9.3, "percent_of_heat": 2.8}, {"branch": 3, "at": "q = (0, 1/5, 1/7)", "equivalent_wavevectors": 4, "frequency_cm-1": 57, "speed_km_per_s": 5.0, "lifetime_ps": 9.1, "percent_of_heat": 2.8}, {"branch": 1, "at": "q = (1/5, 1/5, 1/7)", "equivalent_wavevectors": 8, "frequency_cm-1": 37, "speed_km_per_s": 2.6, "lifetime_ps": 18, "percent_of_heat": 2.6}, {"branch": 3, "at": "q = (1/5, 0, 0)", "equivalent_wavevectors": 2, "frequency_cm-1": 48, "speed_km_per_s": 5.1, "lifetime_ps": 12, "percent_of_heat": 2.3}], "heat_capacity_weighted_anharmonic_linewidth_percent_of_frequency": 2.4, "cubic_forces_at_classical_thermal_displacements_percent_of_harmonic": 16, "four_phonon_percent_of_heat_carrying_phonons_scattering": 9, "tunnelling_percent_of_conductivity": 15}, "structure": {"cell": {"a": 7.586, "b": 10.234, "c": 5.53}, "sites": [["Mn", "8d", 0.0978, 0.0616, 0.2508], ["H", "4c", 0.2632, 0.25, 0.6865], ["P", "4c", 0.3356, 0.25, 0.9179], ["O", "4c", 0.1819, 0.25, 0.1012], ["O", "8d", 0.0518, 0.6265, 0.4419], ["F", "8d", 0.1547, 0.5453, 0.9277]], "relaxed_in": "r²SCAN+U (U = 1.7 eV on Mn)", "starting_structure": "a measured one from the Crystallography Open Database"}, "ground_state": {"method": "r²SCAN+U", "program": "dft", "energy_above_hull_meV_per_atom": 0, "magnetic_order": "antiferromagnetic"}, "notes_on_the_results": {"notes": ["The conductivity would be 10% higher without four-phonon scattering, and unchanged in the relaxation-time approximation.", "Our own correction for the longest sound waves, which phono3py's mesh samples poorly, gives 15% of the conductivity.", "The grains' walls are taken to scatter every phonon. The conductivity in grains includes 0.50 W/(m K) of tunnelling, which was calculated again with the walls' scattering added to the modes' widths. The values by axis within one grain include tunnelling.", "Tunnelling isn't calculated again for the mean values without four-phonon scattering and with one isotope of each element, but is held at 0.50 W/(m K).", "By the fitted force constants, the lowest optical mode at Γ is 72 cm⁻¹, moving the atoms mostly along c, with 65% of its kinetic energy on Mn, 19% on F and 12% on O (11% on O2); and the lowest mode of the waves that double the cell, at q = (0, 1/2, 0), is 48 cm⁻¹, moving the atoms mostly along c, with 54% of its kinetic energy on Mn, 18% on O (13% on O2), 17% on F and 11% on P. A mode can be low because its atoms are heavy, so these shares needn't show which atom is held most loosely.", "A separate calculation of its harmonic spectrum, by frozen waves, found no imaginary mode at its own wavevectors."]}, "run_times": {"this_property": ["Drawing of randomly displaced supercells: 2 s on 4 vCPUs (AMD EPYC).", "r²SCAN+U single point, 44 runs (spin-polarised): from 15 s (108 atoms, 3 k-points) to 1.9 min (180 atoms, 6 k-points) on 16 vCPUs, summing to 31 min.", "PBEsol+U single point (36 atoms, 24 k-points, spin-polarised): 29 s on 4 vCPUs (AMD EPYC).", "PBEsol+U single point (36 atoms, 96 k-points, spin-polarised): 23 s on 16 vCPUs (AMD EPYC).", "PBEsol+U relaxation (36 atoms, 24 k-points, spin-polarised, 6 steps): 23 s on 16 vCPUs (AMD EPYC).", "PBEsol+U single point with band energies, 2 runs (36 atoms, 96 k-points, spin-polarised): 35 s (bands at 40 k-points) and 50 s (bands at 74 k-points) on 16 vCPUs (AMD EPYC).", "PBEsol+U DFPT permittivity and Born charges with their ground state (36 atoms, 24 k-points, further k-points of its own for the field's response, spin-polarised): 78 s on 16 vCPUs (AMD EPYC).", "phono3py and FourPhonon, phonon Boltzmann transport with three-phonon scattering and randomly sampled four-phonon processes, after a fit of force constants to given forces (36 atoms, 175 three-phonon q-points): 6.2 min on 16 vCPUs (AMD EPYC).", "Together these used 11 vCPU-hours."]}}